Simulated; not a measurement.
{"formula": "Hf6Ni7Al16", "space_group": "Fm-3m", "property": "relaxed structure and formation energy", "method": {"name": "r²SCAN", "program": "dft", "known_error": "On alloys and other crystals with few anions or none in our tests, it missed measured formation enthalpies by 0.05 eV per atom and volumes by 1.5% on average. Its competing phases and elements may have used any of our builds. Put on one zero, their energies agreed within 0.13 meV per atom in nine of ten, but about one magnetic run in fifty ended in another state."}, "notes": ["A learned potential took the relaxation's first steps, and DFT finished it. No distortion of lower symmetry was looked for, except any that an order of spins or orbitals brings, so the crystal may be unstable against one.", "The values with spin–orbit coupling rest on a further run, with no atom moved. All the others leave it out.", "The hull is built from a list of measured and predicted phases of these elements, in the same method. Most of those were relaxed by a learned potential and then loosely by DFT, which in a few left the potential's cell as it was.", "In our tests the cohesive energies of 22 transition metals missed by 0.4 eV per atom on average, and a compound carries its elements' errors in proportion.", "The states at the Fermi level are averaged over about 0.1 eV.", "A label such as Ni1 counts that element's sites, in the structure's order.", "The formation energy is relative to hcp Hf, ferromagnetic fcc Ni and fcc Al.", "Our list of phases has no other structure of this formula, so none was compared."], "structure": {"cell": {"a": 11.949}, "sites": [["Hf", "24e", 0.3116, 0, 0], ["Ni", "4a", 0, 0, 0], ["Ni", "24d", 0, 0.25, 0.25], ["Al", "32f", 0.119, 0.119, 0.119], ["Al", "32f", 0.3336, 0.3336, 0.3336]], "relaxed_in": "r²SCAN", "before_relaxation": {"source": "a guess, made by putting other elements into another crystal's structure, and relaxing or resizing it with learned potentials", "space_group": "Fm-3m", "cell": {"a": 11.923}, "sites": [["Hf", "24e", 0.3109, 0, 0], ["Ni", "4a", 0, 0, 0], ["Ni", "24d", 0, 0.25, 0.25], ["Al", "32f", 0.1188, 0.1188, 0.1188], ["Al", "32f", 0.334, 0.334, 0.334]]}}, "values": {"formation_energy_eV_per_atom": -0.652, "energy_above_hull_meV_per_atom": 0, "cohesive_energy_eV_per_atom": 5.07, "band_gap_eV": 0.0, "states_at_fermi_level_per_eV_per_atom": 0.35, "unenhanced_sommerfeld_coefficient_mJ_per_K2_per_mol_of_atoms": 0.82, "density_g_per_cm3": 7.45, "volume_Å3_per_atom": 14.71, "magnetic_order": "none", "formation_energy_with_spin_orbit_eV_per_atom": -0.652, "band_gap_with_spin_orbit_eV": 0.0, "states_at_fermi_level_with_spin_orbit_per_eV_per_atom": 0.35, "dimensions_of_bonding": 3, "is_polar": false, "nearest_neighbours_Å": {"Ni–Al": 2.44, "Hf–Al": 2.82}, "neighbours": {"Hf": "8 Al (4 at 2.82 and 4 at 3.06 Å), 4 Ni at 3.08 Å and 4 Hf at 3.18 Å", "Ni1": "8 Al at 2.46 Å [cube]", "Ni2": "8 Al (4 at 2.44 and 4 at 2.63 Å) and 4 Hf at 3.08 Å [icosahedron]", "Al1": "4 Ni (1 at 2.46 and 3 at 2.63 Å), 6 Al (3 at 2.69 and 3 at 2.84 Å) and 3 Hf at 3.06 Å", "Al2": "3 Ni at 2.44 Å, 6 Al (3 at 2.69 and 3 at 2.83 Å) and 3 Hf at 2.82 Å [icosahedron]"}, "lowest_mixture_of_other_formulas": [{"formula": "HfNiAl2", "space_group": "Cmcm", "share_of_atoms": 0.433, "formation_energy_eV_per_atom": -0.629, "structure_is_from": "Alexandria"}, {"formula": "Hf4NiAl7", "space_group": "Pm", "share_of_atoms": 0.296, "formation_energy_eV_per_atom": -0.561, "structure_is_from": "our own calculations"}, {"formula": "Ni2Al3", "space_group": "P-3m1", "share_of_atoms": 0.271, "formation_energy_eV_per_atom": -0.64, "structure_is_from": "the Materials Project"}], "energy_above_that_mixture_meV_per_atom": -40}, "notes_on_the_results": {"notes": ["The relaxed crystal is itself among the listed phases, one built by analogy with a form of Hf₆Co₇Al₁₆.", "No lower state came from starting with parallel or opposed spins."]}, "run_times": {"relaxation_and_ground_state": ["The learned potential PET-OMat, first guess at the structure, which DFT may not use (29 atoms): 8 s on 4 vCPUs (AMD EPYC).", "r²SCAN single point, 4 runs (29 atoms): from 19 s (5×5×5 k-mesh, light settings) to 42 s (3×3×3 k-mesh, spin-polarised) on 4 vCPUs (Intel Xeon), summing to 1.7 min.", "r²SCAN single point, 9 runs: from 7 s (29 atoms, 5×5×5 k-mesh, spin-polarised, light settings) to 84 s (58 atoms, 64 k-points, spin-polarised, light settings) on 16 vCPUs, summing to 5.0 min.", "r²SCAN relaxation (29 atoms, 5×5×5 k-mesh, 5 steps): 22 s on 16 vCPUs (Intel Xeon).", "r²SCAN single point with band energies (29 atoms, 5×5×5 k-mesh, bands at 29 k-points): 19 s on 16 vCPUs (Intel Xeon).", "r²SCAN single point with density of states (29 atoms, 4×4×4 k-mesh, 8×8×8 k-mesh for the density of states): 29 s on 16 vCPUs (Intel Xeon).", "r²SCAN+SOC single point with density of states (29 atoms, 4×4×4 k-mesh, 8×8×8 k-mesh for the density of states): 80 s on 16 vCPUs (Intel Xeon).", "Together these used 2.1 vCPU-hours."]}}